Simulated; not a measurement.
{"formula": "LiNiIrO4", "space_group": "Imma", "property": "band gap", "method": {"name": "HSE06, without phonons or spin–orbit coupling", "program": "dft", "known_error": "In our tests on 44 magnetic insulators of 3d metals, HSE06 missed the measured gap, mostly an edge of absorption, by 0.7 eV on average, and was usually too wide."}, "notes": ["HSE06 with spin–orbit coupling isn't set up here for magnets.", "Spin–orbit coupling, which is left out, may change this gap.", "An atomic sphere holds only a third to three quarters of a 4d or 5d ion's spin.", "Coordinates of k are in the reciprocal axes of the conventional cell.", "The remaining notes are on the crystal's structure and ground state.", "The magnetic orders were compared without spin–orbit coupling, which is strong on Ir, and can change which is lowest.", "r²SCAN+U can choose the wrong magnetic order, or give one to a crystal that really has none."], "caution": "Some of these results are doubtful; see the notes after them.", "structure": {"cell": {"a": 5.86, "b": 6.16, "c": 8.386}, "sites": [["Li", "4e", 0, 0.25, 0.6361], ["Ni", "4c", 0.25, 0.25, 0.25], ["Ir", "4a", 0, 0, 0], ["O", "8h", 0, 0.0268, 0.2279], ["O", "8i", 0.2203, 0.25, 0.9987]], "relaxed_in": "r²SCAN+U (U = 2.4 eV on Ni)", "starting_structure": "a calculated one from the Alexandria database"}, "values": {"band_gap_eV": 0.78, "gap_type": "direct", "valence_top_at": "zone-boundary point k = (0, 0, 1)", "conduction_bottom_at": "zone-boundary point k = (0, 0, 1)", "least_direct_gap_eV": 0.78, "band_gap_with_spin_orbit_eV": null, "sizes_of_the_largest_moments_within_atomic_spheres_μB": {"Ni": 1.6, "Ir": 0.85, "O": 0.16}}, "ground_state": {"method": "r²SCAN+U", "program": "dft", "energy_above_hull_meV_per_atom": 24, "band_gap_eV": 0.18, "band_gap_with_spin_orbit_eV": 0.0, "magnetic_order": "ferrimagnetic"}, "notes_on_the_results": {"notes": ["Both edges belong to the spin of the positive moments.", "HSE06 can hold up moments and open a false gap in a compound of a 4d or 5d metal that is really a metal, as many ruthenates and molybdates are."]}, "run_times": {"this_property": ["HSE06 single point with band energies, 3 runs (14 atoms, 48 k-points, spin-polarised): from 36 s (bands at 6 k-points) to 58 s (bands at 4 k-points) on 16 vCPUs (Intel Xeon), summing to 2.3 min.", "PBEsol+U single point, 6 runs (14 atoms, 16 k-points, spin-polarised): 5 to 10 s each on 4 vCPUs (Intel Xeon), summing to 40 s.", "PBEsol+U search for the lowest filling of the orbitals (14 atoms, 16 k-points, spin-polarised, light settings): 9 s on 4 vCPUs (Intel Xeon).", "Together these used 40 vCPU-minutes."]}}